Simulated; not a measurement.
{"formula": "NH4In(HPO3)2", "space_group": "P6_3mc", "property": "spin–orbit splittings at the band edges", "method": {"name": "r²SCAN with spin–orbit coupling", "program": "dft", "known_error": "In our tests on 11 semiconductors with no atom heavier than tellurium, r²SCAN's split-off energies were typically 5% under the measured ones (in Carrier and Wei, arXiv:cond-mat/0403409), while its gaps are usually too narrow, and its spin splittings have had only one test against measurement (Sakano et al., arXiv:1205.3005)."}, "notes": ["The bands, and so the gap, were made self-consistent with spin–orbit coupling, with no atom moved.", "The remaining notes are on the crystal's structure and ground state.", "The gap in r²SCAN+rVV10 is typically 20 to 30% too narrow, by our tests."], "values": {"r²SCAN_gap_without_the_coupling_eV": 4.97, "r²SCAN_gap_with_the_coupling_eV": 4.97, "valence_top_at": "Γ", "conduction_bottom_at": "Γ", "valence_spin_splitting_meV": 0, "valence_spin_splitting_coefficient_α_eV_Å": "under 0.05", "conduction_spin_splitting_meV": 0, "conduction_spin_splitting_coefficient_α_eV_Å": "under 0.05"}, "structure": {"cell": {"a": 5.456, "c": 13.004}, "sites": [["N", "2b", "1/3", "2/3", 0], ["H", "2a", 0, 0, 0.2439], ["H", "2b", "1/3", "2/3", 0.4384], ["H", "2b", "1/3", "2/3", 0.9214], ["H", "6c", 0.4354, 0.5646, 0.0266], ["In", "2b", "1/3", "2/3", 0.7013], ["P", "2a", 0, 0, 0.1364], ["P", "2b", "1/3", "2/3", 0.3307], ["O", "6c", 0.1542, 0.8458, 0.5996], ["O", "6c", 0.4886, 0.5114, 0.2998]], "relaxed_in": "r²SCAN+rVV10", "starting_structure": "a measured one from the Crystallography Open Database"}, "ground_state": {"method": "r²SCAN+rVV10", "program": "dft", "energy_above_hull_meV_per_atom": 12, "magnetic_order": "none"}, "notes_on_the_results": {"notes": ["Without the coupling, neither edge is a threefold level that lies clear of the other bands, so no split-off energy is given.", "Spins at the valence edge: the band's two branches lie within 1 meV of each other. Near Γ they have no splitting that is linear in k, or one with a coefficient under 0.05 eV Å.", "Spins at the conduction edge: the band's two branches lie within 1 meV of each other. Near Γ they have no splitting that is linear in k, or one with a coefficient under 0.05 eV Å. The fit gives about 0.017, which is too small to be resolved here."]}, "run_times": {"this_property": ["r²SCAN single point, 2 runs (32 atoms): 17 s (50 k-points) and 24 s (147 k-points) on 4 vCPUs (AMD EPYC).", "r²SCAN single point with band energies (32 atoms, 50 k-points, bands at 36 k-points): 13 s on 16 vCPUs (AMD EPYC).", "r²SCAN single point with band energies (32 atoms, 50 k-points, bands at 3 k-points): 16 s on 4 vCPUs (AMD EPYC).", "r²SCAN+SOC single point with band energies (32 atoms, 50 k-points, with a search for the band edges over many further k-points): 57 s on 16 vCPUs (AMD EPYC).", "Together these used 22 vCPU-minutes."]}}